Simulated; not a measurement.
{"formula": "BaCu2InS4", "space_group": "I-42m", "property": "band gap", "method": {"name": "HSE06, without phonons or spin–orbit coupling", "program": "dft", "known_error": "In our tests HSE06 left no gap in two magnets that are measured to have one of about 1 eV or more."}, "notes": ["The calculation keeps the crystal's symmetry, so it could miss a gap that needs orbitals or charges to order, or atoms to pair."], "caution": "Some of these results are doubtful; see the notes after them.", "values": {"band_gap_eV": 0.0}, "structure": {"cell": {"a": 6.54, "c": 8.357}, "sites": [["Ba", "2a", 0, 0, 0], ["Cu", "4d", 0, 0.5, 0.25], ["In", "2b", 0, 0, 0.5], ["S", "8i", 0.2087, 0.2087, 0.3141]], "relaxed_in": "r²SCAN", "starting_structure": "a calculated one from the Alexandria database"}, "ground_state": {"method": "r²SCAN", "program": "dft", "energy_above_hull_meV_per_atom": 81, "band_gap_eV": 0.0, "magnetic_order": "ferromagnetic", "kind_of_order_is_decided_in_this_method": false}, "notes_on_the_results": {"notes": ["It isn't counted as a half-metal in HSE06: the majority spin has a gap of 1.76 eV, but the Fermi level lies at or beyond its lower edge.", "HSE06's run for the gap ends with other moments than the ground state's: the net moment per formula unit goes from 0.54 to 1.00 μB.", "The remaining notes are on the crystal's structure and ground state.", "The magnetic order is undecided, since the lowest states are too close to rank with confidence. DFT often gives a metal weak moments that the real one lacks, so this one's may not be real."]}, "run_times": {"this_property": ["HSE06 single point with band energies (8 atoms, 5×5×5 k-mesh, bands at 7 k-points, spin-polarised): 53 s on 16 vCPUs (AMD EPYC).", "PBEsol+U single point (8 atoms, 16 k-points, spin-polarised): 7 s on 4 vCPUs (AMD EPYC).", "HSE06 single point (8 atoms, 5×5×5 k-mesh, spin-polarised): 31 s on 16 vCPUs (AMD EPYC).", "Together these used 23 vCPU-minutes."]}}